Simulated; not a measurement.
{"formula": "CsCe2AgS5", "space_group": "I4/mcm", "property": "band gap", "method": {"name": "HSE06, without phonons or spin–orbit coupling, but for the values that name the coupling", "program": "dft", "known_error": "In our three tests on gaps that end in an empty f level, HSE06 without spin–orbit coupling lay 0 to 1.1 eV above the measured optical gap."}, "notes": ["Coordinates of k are in the reciprocal axes of the conventional cell.", "The remaining notes are on the crystal's structure and ground state.", "r²SCAN leaves the 4f electron of trivalent Ce at the Fermi level, which can make an insulator a metal. A partly filled 4f shell has several states in r²SCAN, and a calculation can end in one that is up to 0.1 eV per atom above the lowest."], "caution": "The crystal's structure or ground state is in some doubt; see the notes after the results.", "structure": {"cell": {"a": 7.765, "c": 14.637}, "sites": [["Cs", "4a", 0, 0, 0.25], ["Ag", "4b", 0, 0.5, 0.25], ["Ce", "8h", 0.1657, 0.6657, 0], ["S", "4c", 0, 0, 0], ["S", "16l", 0.1438, 0.6438, 0.3839]], "relaxed_in": "r²SCAN+rVV10", "starting_structure": "a calculated one from the Alexandria database"}, "values": {"band_gap_eV": 1.08, "gap_type": "indirect", "valence_top_at": "zone-boundary point k = (0.5, 0.5, 0)", "conduction_bottom_at": "zone-boundary point k = (0, 0, 1)", "least_direct_gap_eV": 1.17, "least_direct_gap_at": "Γ", "band_gap_with_spin_orbit_eV": 0.99}, "ground_state": {"method": "r²SCAN+rVV10", "program": "dft", "energy_above_hull_meV_per_atom": 66, "band_gap_eV": 0.41, "magnetic_order": "none"}, "notes_on_the_results": {"notes": ["The gap with spin–orbit coupling is HSE06's, less the 0.09 eV that the coupling takes from the gap in r²SCAN on this structure.", "The remaining notes are on the crystal's structure and ground state.", "Its Ce comes out tetravalent, with no moment, which is doubtful in a compound without N, O, F or Cl: in our tests Ce was trivalent in all 30 such compounds that had a gap and a measured structure, though most of their formulas ask for that. So the real crystal, if it exists, may have moments on Ce, and then a narrower gap or none, whatever the method's usual error."]}, "run_times": {"this_property": ["HSE06 single point with band energies (18 atoms, 32 k-points, bands at 3 k-points): 2.6 min on 16 vCPUs (Intel Xeon).", "r²SCAN single point, 2 runs (18 atoms): 17 s (3×3×3 k-mesh) and 31 s (5×5×5 k-mesh) on 4 vCPUs (Intel Xeon).", "r²SCAN single point with band energies, 2 runs (18 atoms, 75 k-points): 17 s (bands at 23 k-points) and 24 s (bands at 50 k-points) on 16 vCPUs (Intel Xeon).", "r²SCAN single point with band energies (18 atoms, 75 k-points, bands at 10 k-points): 35 s on 4 vCPUs (Intel Xeon).", "r²SCAN+SOC single point with band energies (18 atoms, 32 k-points, with a search for the band edges over many further k-points): 48 s on 16 vCPUs (Intel Xeon).", "Together these used 72 vCPU-minutes.", "Of these, the runs added for a study of the band edges with spin–orbit coupling (methods run: r²SCAN, r²SCAN+SOC) used 29 vCPU-minutes.", "A calculation may also rest on runs that weren't added for it."]}}